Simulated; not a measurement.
{"formula": "Ag2GaCrF8", "space_group": "Cmmm", "property": "magnetic ordering temperature, exchange couplings and magnons", "method": {"name": "r²SCAN+U (U = 1 eV on Cr) fit to collinear orders' energies, with a classical Monte Carlo", "program": "The DFT code and UppASD 6.0.2", "known_error": "On oxides and fluorides with a U it was mostly too low, and came within a quarter of the measured ordering temperature for 7 of 9 in our first test but only 1 of 11 in a second, where it gave 0.1 to 2 times the measured one, and it was far too high for a ferromagnetic iodide."}, "notes": ["These values belong to the calculated collinear order, which may well not be the real one, and another order would have others.", "The couplings are from the energies of collinear orders, with the relaxed crystal held. 10 runs were made, in cells of up to 24 atoms. The k-meshes have 27 to 36 points.", "The model leaves out anisotropy, which can hold a collinear order against a small gain.", "The Curie–Weiss temperature is much rougher than an ordering temperature, and can have the wrong sign where couplings compete.", "A coupling's neighbours are the number of such pairs that an atom of its first site has, on average.", "With the same couplings, quantum spins S would have mean-field and Curie–Weiss temperatures (S + 1)/S times as large as these classical ones.", "With a U the couplings and magnons may still be too strong. Classical spins order too low, which can hide that in the temperature.", "The remaining notes are on the crystal's structure and ground state.", "In our tests on five chlorides and bromides, the gap in r²SCAN with a U was up to 1.5 eV too narrow. We have tested no fluoride, whose gap may be several eV too narrow.", "r²SCAN+U can choose the wrong magnetic order, or give one to a crystal that really has none."], "caution": "Some of these results are doubtful; see the notes after them.", "structure": {"cell": {"a": 7.411, "b": 7.565, "c": 6.04}, "sites": [["Ag", "4k", 0, 0, 0.2482], ["Ga", "2b", 0.5, 0, 0], ["Cr", "2c", 0.5, 0, 0.5], ["F", "4g", 0.2543, 0, 0], ["F", "4h", 0.247, 0, 0.5], ["F", "8n", 0, 0.3353, 0.2504]], "relaxed_in": "r²SCAN+U (U = 1 eV on Cr)", "starting_structure": "a calculated one from the Alexandria database"}, "values": {"curie_temperature_K": null, "mean_field_temperature_K": null, "curie_weiss_temperature_K": -0.15, "model_keeps_the_order": false, "magnon_bandwidth_meV": null, "mean_spins_with_what_they_induce_μB": {"Cr": 3.0}, "chief_couplings": [{"pair": "Cr–Cr", "distance_Å": 5.29, "neighbours": 4, "J_meV": 0.06}, {"pair": "Cr–Cr", "distance_Å": 6.04, "neighbours": 2, "J_meV": -0.06}, {"pair": "Cr–Cr", "distance_Å": 7.41, "neighbours": 2, "J_meV": -0.08}, {"pair": "Cr–Cr", "distance_Å": 8.03, "neighbours": 8, "J_meV": 0.0}]}, "ground_state": {"method": "r²SCAN+U", "program": "dft", "energy_above_hull_meV_per_atom": 64, "magnetic_order": "ferromagnetic", "kind_of_order_is_decided_in_this_method": false}, "notes_on_the_results": {"notes": ["They are fitted to E = −Σ J e·e over pairs of unit vectors, so a positive J favours parallel spins. There are 4 couplings, out to 8.0 Å, which take in those of longer bonds. The fit has no separate term for one bond within that reach, at 7.56 Å, so its coupling is either missing or taken in by others. The fit misses the energies by 0.00 meV per spin, where those energies span 0.41 meV per spin. One of the orders lies 0.16 meV per spin below the calculated order.", "All of one atom's couplings add up to: Cr −0.04 meV.", "Cooled in UppASD, the model ends in a spiral with a period of about 10 Å, 0.18 meV per spin below this order. In that state the Cr–Cr pairs at 6.04 Å that are parallel in this order have a mean cosine of −1.00, and the Cr–Cr pairs at 7.41 Å that are parallel in this order have a mean cosine of −0.81.", "In a classical Monte Carlo (UppASD) the cooled state orders at 0.70 K, against 1.2 K in mean field. Since that state isn't the collinear order that was calculated, neither of its temperatures is given as a value.", "The remaining notes are on the crystal's structure and ground state.", "The magnetic order is undecided, since the lowest states are too close to rank with confidence.", "The gap depends on the order: in r²SCAN+U and on the same k-points, another state, with opposed spins and no net moment, has a gap that is 0.11 eV wider."]}, "run_times": {"this_property": ["r²SCAN+U single point, 8 runs (24 atoms, spin-polarised): from 19 s (3×3×3 k-mesh) to 32 s (36 k-points) on 4 vCPUs (AMD EPYC), summing to 3.1 min.", "r²SCAN+U single point, 2 runs (24 atoms, 36 k-points, spin-polarised): 11 to 12 s each on 16 vCPUs (AMD EPYC).", "UppASD, classical Heisenberg Monte Carlo temperature scan with the model's ground state (1 spin and 8 couplings per cell, supercells of some thousands of spins): 36 s on 16 vCPUs (AMD EPYC).", "Together these used 28 vCPU-minutes."]}}